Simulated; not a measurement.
{"formula": "Ag2CdTiS4", "space_group": "I-42m", "property": "effective masses", "method": {"name": "r²SCAN without spin–orbit coupling or phonons, as the bare bands' conductivity masses, averaged over each edge's carriers at 300 K", "program": "The DFT code and BoltzTraP2 26.3.1"}, "notes": ["A carrier's mass is the harmonic mean over directions.", "The distance to the next band is the least at one k-point, among the states within 0.1 eV of the edge.", "Values are capped at 50 mₑ. A heavier mass is only rough, and the interpolation's noise can make it far too light.", "Coordinates of k are in the reciprocal axes of the conventional cell.", "The remaining notes are on the crystal's structure and ground state.", "r²SCAN puts Cu's and Ag's filled d levels too high, so such a compound's gap is typically 0.6 to 1.1 eV too narrow, and can close."], "caution": "Some of these results are doubtful; see the notes after them.", "structure": {"cell": {"a": 5.69, "c": 11.516}, "sites": [["Ag", "4d", 0, 0.5, 0.25], ["Cd", "2a", 0, 0, 0], ["Ti", "2b", 0, 0, 0.5], ["S", "8i", 0.2296, 0.2296, 0.3837]], "relaxed_in": "r²SCAN", "starting_structure": "a calculated one from the Alexandria database"}, "values": {"electron_mass_mₑ": 1.0, "electron_masses_by_direction_mₑ": {"in the ab plane": 0.73, "along c": 4.3}, "electron_density_of_states_mass_mₑ": 1.3, "effective_density_of_conduction_states_at_300_K_per_cm3": 3.6e+19, "conduction_bottom_at": "Γ", "distance_to_the_next_conduction_band_eV": 0.47, "hole_mass_mₑ": 1.5, "hole_masses_by_direction_mₑ": {"in the ab plane": 0.98, "along c": "over 50"}, "hole_density_of_states_mass_mₑ": 3.5, "effective_density_of_valence_states_at_300_K_per_cm3": 1.6e+20, "valence_top_at": "zone-boundary point k = (0.5, 0.5, 0)", "distance_to_the_next_valence_band_eV": 0.44}, "ground_state": {"method": "r²SCAN", "program": "dft", "energy_above_hull_meV_per_atom": 27, "magnetic_order": "none"}, "notes_on_the_results": {"notes": ["Holes, whose edge lies at the zone-boundary point k = (0.5, 0.5, 0): 0.98 mₑ in the ab plane and 240 along c, with a harmonic mean of 1.46. Their density-of-states mass, with all bands and valleys, is 3.46 mₑ. At the edge's own wavevector, the next band lies 0.47 eV lower. Among the states within 0.1 eV of the edge, that vertical distance falls to about 0.44 eV.", "The gap of these bands, 1.05 eV, is well under HSE06's with spin–orbit coupling, 1.78, so their edges may be other states than the real ones, or have other shapes."], "on_the_method": {"known_error": "These bands' gap is far from HSE06's, which our tests don't cover, and a light band's mass can then be off by a factor of two or more."}}, "run_times": {"this_property": ["r²SCAN single point with band energies (8 atoms, 75 k-points, bands at 38 k-points): 16 s on 4 vCPUs (Intel Xeon).", "r²SCAN single point with band energies, 4 runs (8 atoms, 75 k-points): from 6 s (bands at 248 k-points) to 22 s (bands at 320 k-points) on 16 vCPUs, summing to 49 s.", "BoltzTraP2, band interpolation and Boltzmann transport (8 atoms, 4 bands, 415 irreducible k-points): 4 s on 4 vCPUs (Intel Xeon).", "Together these used 14 vCPU-minutes."]}}